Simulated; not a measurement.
{"film": "amorphous In–Ga–Zn oxide (In:Ga:Zn = 1:4:1)", "defect": "an oxygen vacancy", "series": "Oxygen vacancies in amorphous In–Ga–Zn oxide (In:Ga:Zn = 1:4:1), from site to site", "method": "Plane-wave PAW DFT in our DFT code, at the one k-point (¼, ¼, ¼) and at the film's own fixed lattice. r²SCAN found the structures, with the middle of a smooth cutoff at 330 eV in the searches and then at 540 eV. HSE06, DD-PBE0 and HISS are single points at those structures, at 510 eV. DD-PBE0 has 1/ε∞ = 0.294 of exact exchange, by the film's calculated ε∞, and HISS is a double range-separated hybrid. An even number of electrons was relaxed without spin, and then tested for a lower magnetic state in r²SCAN, but in the hybrids only at saddles with a narrow gap. \"HSE06, relaxed\" is no single point, but has each structure converged again in HSE06. At each charge DFT relaxed starting structures about the site, and for a full shell that stayed there a learned potential proposed more. The lowest form at the site was taken, which needn't be the lowest in the cell. Where hops were searched, it then settled, step by step, into any lower minimum that it reaches with its electrons kept, either over less than 0.2 eV or, if that minimum is no hop away, by a way no higher than its lowest hop. Values are for the settled form unless they say otherwise. A vacancy lies at that O site of the perfect film which is left over when all O are matched to those by the least movement, so it can move while trapped electrons stay on some of the same metals. An ionised one often settles at another site, and its main level then includes that move. Annealing, which wasn't done, would let an ionised one find lower sites and the glass close up further about it, and so raise its levels. A formation energy has the Fermi level at the conduction edge, counts O from ½O₂ and H from ½H₂ at rest, and has Kumagai and Oba's correction for a charge's images. A level (q/q′) is the Fermi level at which those charges tie. Levels are counted from the same method's conduction edge in the perfect cell, with its atoms at rest, so a negative one is in the gap and a positive one in the band. That edge is at Γ, from a 2×2×2 mesh. Electrons that spread over more than a quarter of the atoms are the band's, and give no value. Atoms' shares and charges, lengths and harmonic wavenumbers are r²SCAN's. A free energy adds the ideal gas and three modes for each atom that comes or goes, and no other change in the film's vibrations or edges. To see whether the glass itself had relaxed, each full shell's form was undone, with any missing O put back in the best of up to 25 holes. A form one hop away wasn't, and may include such a gain. It's the end of one of the lowest few hops, and others may end lower. In, Ga and Zn count as bonded to O within 2.65, 2.35 and 2.5 Å, and to H within 2.45, 2.2 and 2.25. A bond to O is broken or made if it passes that by 0.15 Å on both sides. Coordinates are in Å from the O, the vacant site, the H or the middle of two H.", "film's_making": "The film is modelled by 8 cubic, periodic and stoichiometric cells of 174 atoms, with no surface and no hydrogen of their own. A learned potential cooled each from a melt, at 10 K/ps from 1,900 to 700 K, at no pressure. r²SCAN relaxed the cells to zero pressure, though a cube keeps a shear stress of about 1 GPa, and aged them: it put a vacancy (neutral, and +2) or a proton at each O, or a hydride beside each metal atom, relaxed, undid that and relaxed again, and kept any form that was over 0.04 eV lower with no O–O or metal–metal bond. A wider search can still find lower ones. A sputtered or ALD film isn't made so, and its structure may differ.", "known_errors": "At 34 sites r²SCAN's search was repeated with twice the effort and another seed. Of their 60 forms, 49 kept their energy within 0.05 eV. Seven came out lower, by up to 0.4 eV (about 30% of r²SCAN's gap), and four higher, by up to 0.75. Forms in five compositions were relaxed again in cells eight times as large, in r²SCAN at the lower cutoff and with no new search. Some bare vacancies then gave their electrons to the band, and fell by 0.4 to 1.5 eV (30% of r²SCAN's gap or more), so the small cell can hold forms that a film wouldn't. They were all three neutral ones whose filled level lay within 0.3 eV of the conduction edge, three of 13 from there to 0.7, and seven of nine at +1 within 0.6, but none of 13 deeper forms. With electrons kept at the defect, 39 levels moved by 0.05 eV (root mean square; 4% of that gap), and 81 formation energies by 0.06, but 20 others, in which more than five atoms move over 0.5 Å, by 0.18 (15%). At the same structures, 16 r²SCAN levels differed in VASP by 0.04 eV, and 40 formation energies by 0.07 (root mean squares; 3 and 5% of the gap). From each method's conduction edge, 29 levels lay on average 0.57 eV higher in r²SCAN than in the RPA with G₀W₀'s edge, and 0.40 higher in HSE06 (19 and 14% of G₀W₀'s gap). DD-PBE0's and HISS's differed from the RPA's by 2 and 5% of it (root mean squares), though their gaps are 17% wider. Where the ionised vacancy barely stays at its site, how far it settles depends on the search. ", "lab_check": "We found no measured thermodynamic level or formation energy of this defect in an amorphous film, so those and their trends with composition are unchecked. In crystalline ZnO, each method makes the vacancy deep, with no stable +1 charge, as is observed. Its filled level's depth there was 32% (1.0 eV) less than its absorption peak's energy in HSE06, which misses our bar of 0.8 eV, and 9 to 11% less in DD-PBE0 and HISS. With no bar set, 53 neutral vacancies' filled levels in amorphous InGaZnO₄ were compared with the mean optical depths of states in two sorts of transistor, which were put down to vacancies only by comparison with DFT. On average HSE06's were 17 and 31% too shallow, DD-PBE0's 36 and 13% too deep, and HISS's within 15%. HSE06's gap of amorphous InGaZnO₄ is 21% under measured ones, and DD-PBE0's and HISS's are 8 to 9% over.", "cell": {"atoms": "In12 Ga48 Zn12 O102", "side_Å": 12.8, "film's_density_g/cm³": 5.53}, "site": "cell 8, site 91 (InGaZn), an O that was chosen at random, apart from its cell's others", "that_O_in_the_perfect_film": {"its_metals_(and_how_many_O_each_has)": "Ga at 1.82 Å (4 O), Zn at 1.96 Å (5 O), In at 2.08 Å (6 O)", "Bader_charge_e": -1.28, "electron's_potential_energy_over_the_mean_at_O_eV": 0.36, "atoms_within_3.5_Å_xyz": "O 0.00 0.00 0.00; Ga -1.21 0.97 -0.96; Zn 0.06 -1.47 -1.29; In 1.65 0.89 0.90; O -0.53 0.26 -2.63; O 0.67 0.46 2.86; O 1.68 -2.52 -0.46; O -2.93 0.31 -0.99; O -1.51 2.71 -0.33; O 2.58 1.21 -1.27; O -1.70 -2.47 -0.91; Ga -1.13 0.17 2.94; O -2.46 0.89 1.83; O 1.38 2.88 0.16; O -1.80 -1.46 2.35; O 3.09 -0.53 1.35"}, "cell's_gap_eV": {"r²SCAN": 1.56, "HSE06": 2.76, "DD-PBE0": 3.91, "HISS": 3.7, "HSE06, relaxed": 2.81}, "calculated_static_permittivity_in_the_correction": 11.9, "charges": [{"charge": "+2", "starting_structures": "29, of which 3 went to another place or bonding", "film's_change": {"furthest_move": "Ga by 0.94 Å", "move_over_0.5_Å": "1 Ga", "bonds_broken": "1 Ga–O", "bonds_made": "4 Ga–O"}, "atoms_within_3.5_Å_xyz": "Zn -0.03 -1.51 -1.66; In 1.88 1.03 1.04; O -0.42 0.19 -2.64; Ga -1.61 1.35 -1.76; O 0.66 0.40 2.74; O 1.53 -2.39 -0.51; O 2.55 1.16 -1.19; O -1.67 -2.40 -0.90; O -1.55 2.68 -0.39; Ga -1.15 0.15 2.94; O 1.35 2.86 0.19; O -2.99 0.37 -1.01; O -2.47 0.87 1.85; O -1.78 -1.48 2.29; O 3.11 -0.57 1.36", "formation_energy_eV": {"r²SCAN": 4.73, "HSE06": 5.03, "DD-PBE0": 6.05, "HISS": 6.21, "HSE06, relaxed": 5.09}, "of_which_the_images'_correction_in_r²SCAN_eV": 0.42, "a_lower_form_one_hop_away": {"hop": "the vacancy moves", "barrier_in_r²SCAN_eV": 0.64, "formation_energy_eV": {"r²SCAN": 3.74, "HSE06": 3.95, "DD-PBE0": 4.93, "HISS": 4.95, "HSE06, relaxed": 4.01}}}, {"charge": "+1", "starting_structures": "4", "trapped_electrons": {"of_the_highest_filled_level": "In with 4 O has 33% (and gains 0.52 e), Ga with 4 O has 9% (and gains 0.12 e)", "closest_of_those_metals": "In–Ga at 3.57 Å, against 3.41 in the perfect film"}, "film's_change": {"furthest_move": "O by 0.80 Å", "move_over_0.5_Å": "1 O", "bonds_broken": "1 In–O", "bonds_made": "2 Ga–O"}, "trapped_electrons'_Kohn–Sham_level_eV": {"r²SCAN": -0.95, "HSE06": -1.51, "DD-PBE0": -2.51, "HISS": -2.07, "HSE06, relaxed": -1.47}, "formation_energy_eV": {"r²SCAN": 4.68, "HSE06": 4.82, "DD-PBE0": 5.41, "HISS": 5.77, "HSE06, relaxed": 4.86}, "of_which_the_images'_correction_in_r²SCAN_eV": 0.13}, {"charge": "0", "starting_structures": "30", "trapped_electrons": {"in_a_bond_whose_level_is_mixed_with_r²SCAN's_highest_valence_state,_or_lies_under_it": "In with 3 O (and gains 0.62 e), Ga with 3 O (and gains 0.60 e)", "closest_of_those_metals": "In–Ga at 2.67 Å, against 3.41 in the perfect film"}, "film's_change": {"furthest_move": "O by 0.70 Å", "move_over_0.5_Å": "1 O, 1 In and 1 Ga", "bonds_broken": "2 In–O and 1 Zn–O", "bonds_made": "1 Ga–O"}, "atoms_within_3.5_Å_xyz": "Ga -1.09 0.86 -0.62; In 1.17 0.68 0.79; Zn 0.00 -1.58 -1.54; O -0.47 0.14 -2.41; O 1.57 -2.43 -0.51; O -2.84 0.28 -0.85; O 0.59 0.48 2.90; O -1.49 2.69 -0.29; O -1.64 -2.49 -0.83; O 2.18 1.29 -1.83; O 2.93 -0.36 1.19; O 1.63 2.74 0.25; O -2.46 0.92 1.89; O -1.79 -1.41 2.38; Ga -1.21 0.22 3.09", "trapped_electrons'_Kohn–Sham_level_eV": {"HSE06": -2.55, "DD-PBE0": -3.58, "HISS": -3.24, "HSE06, relaxed": -2.56}, "formation_energy_eV": {"r²SCAN": 3.5, "HSE06": 3.32, "DD-PBE0": 3.42, "HISS": 3.78, "HSE06, relaxed": 3.33}}], "level_(+2/0)_from_the_conduction_edge_eV": {"r²SCAN": -0.62, "HSE06": -0.85, "DD-PBE0": -1.32, "HISS": -1.22, "HSE06, relaxed": -0.88}, "that_level_with_the_lower_forms_one_hop_away_eV": {"r²SCAN": -0.12, "HSE06": -0.31, "DD-PBE0": -0.76, "HISS": -0.59, "HSE06, relaxed": -0.34}, "stable_charge_at_the_conduction_edge,_before_any_hop": {"r²SCAN": "0", "HSE06": "0", "DD-PBE0": "0", "HISS": "0", "HSE06, relaxed": "0"}, "those_methods_agree_on_it": true, "levels_with_every_charge_at_the_chosen_site_eV": {"(+2/+1)": {"r²SCAN": -0.06, "HSE06": -0.21, "DD-PBE0": -0.64, "HISS": -0.44, "HSE06, relaxed": -0.23}, "(+1/0)": {"r²SCAN": -1.18, "HSE06": -1.5, "DD-PBE0": -2.0, "HISS": -1.99, "HSE06, relaxed": -1.53}}, "correlation_energy_U_there,_the_second_electron's_level_less_the_first's_eV": {"r²SCAN": -1.12, "HSE06": -1.3, "DD-PBE0": -1.35, "HISS": -1.55, "HSE06, relaxed": -1.3}, "note_on_the_runs": "A run of rough relaxations has up to four, with the time of all and the steps of the longest.", "run_times": ["rough r²SCAN relaxations of a search, in our DFT code, 19 runs (173 to 174 atoms): 37 to 452 s each on 8 vCPUs (AMD EPYC).", "relaxations with a learned potential, and not DFT, 2 runs (173 atoms): 6 s each on one shared H100.", "r²SCAN relaxation and single point, in our DFT code, 5 runs (173 to 174 atoms): 142 to 597 s each on 8 vCPUs (AMD EPYC, Intel Xeon).", "single points in HSE06, DD-PBE0, HISS, with the search for lower states, in our DFT code, 4 runs (173 to 174 atoms): 42 to 132 s each on one H100.", "HSE06 relaxation and single point, in our DFT code, 4 runs (173 to 174 atoms): 23 to 59 s each on one H100.", "rough r²SCAN relaxations of a search, in our DFT code, 4 runs (173 atoms): 162 to 381 s each on 4 vCPUs (AMD EPYC).", "the molecule O₂ in each method, in our DFT code (2 atoms): 68 s on one H200.", "r²SCAN force constants by finite differences, in our DFT code (174 atoms): 713 s on 8 vCPUs (Intel Xeon).", "single points in r²SCAN, HSE06, DD-PBE0, HISS, with the search for lower states, in our DFT code (174 atoms): 137 s on one H100.", "single points in HSE06, with the search for lower states, in our DFT code (174 atoms): 43 s on one H100."]}